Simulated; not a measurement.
{"formula": "C16H24N6O6S2", "space_group": "P-1", "property": "Bader charges", "method": {"name": "r²SCAN+rVV10, with Bader's analysis of the density", "program": "our DFT code", "known_error": "In our tests on over 100 crystals, our DFT code's and VASP's mean charges of an element differed by 0.01 e in the median, and by about 0.3 e at most, in perchlorates, where our DFT code's match a calculation with all the electrons."}, "notes": ["Sites are numbered by element in the order of the structure's list, and are given only where an element's atoms differ by 0.05 e or more.", "A Bader charge is not an oxidation state: in a salt it's usually smaller, and in an alloy it also counts how the atoms share the space.", "Our own script averages the atoms' charges, and gives any maximum of the density on a bond between two like atoms of a non-metal or metalloid to those atoms.", "The remaining notes are on the crystal's structure and ground state.", "In a crystal of molecules, the gap in r²SCAN+rVV10 was typically 35 to 45% narrower than by G₀W₀ in our tests."], "values": {"mean_charges_e": {"C": 0.2, "H": 0.27, "O": -1.41, "N": -1.34, "S": 3.36}, "charges_of_unlike_sites_e": {"C1": -0.01, "C2": 0.03, "C3": -0.02, "C4": -0.21, "C5": -0.02, "C6": -0.02, "C7": -0.01, "C8": 1.85, "H1": 0.03, "H2": 0.49, "H3": 0.06, "H4": 0.01, "H5": 0.5, "H6": 0.06, "H7": 0.51, "H8": 0.06, "H9": 0.48, "H10": 0.08, "H11": 0.5, "H12": 0.51, "N1": -1.31, "N2": -1.36, "N3": -1.34}, "mean_basin_volumes_Å3": {"C": 10.0, "H": 4.7, "O": 17.2, "N": 16.5, "S": 5.2}}, "structure": {"cell": {"a": 6.706, "b": 7.653, "c": 10.489, "alpha": 99.16, "beta": 99.96, "gamma": 106.99}, "sites": [["C", "2i", 0.0349, 0.2604, 0.4466], ["C", "2i", 0.0138, 0.5866, 0.4692], ["C", "2i", 0.0731, 0.9934, 0.748], ["C", "2i", 0.1278, 0.9853, 0.2821], ["C", "2i", 0.1183, 0.8569, 0.6656], ["C", "2i", 0.2346, 0.2358, 0.4755], ["C", "2i", 0.2817, 0.0986, 0.3942], ["C", "2i", 0.4492, 0.3762, 0.1276], ["H", "2i", 0.091, 0.4548, 0.63], ["H", "2i", 0.1311, 0.2257, 0.0838], ["H", "2i", 0.193, 0.0809, 0.8358], ["H", "2i", 0.1786, 0.6372, 0.4572], ["H", "2i", 0.1921, 0.459, 0.1518], ["H", "2i", 0.2757, 0.8422, 0.689], ["H", "2i", 0.2529, 0.4278, 0.8385], ["H", "2i", 0.3544, 0.3239, 0.5633], ["H", "2i", 0.3428, 0.7547, 0.9299], ["H", "2i", 0.4364, 0.0789, 0.417], ["H", "2i", 0.3993, 0.0988, 0.0637], ["H", "2i", 0.4617, 0.3422, 0.8101], ["O", "2i", 0.0317, 0.6353, 0.1577], ["O", "2i", 0.1713, 0.8809, 0.0443], ["O", "2i", 0.4078, 0.8301, 0.229], ["N", "2i", 0.2456, 0.3485, 0.1326], ["N", "2i", 0.4085, 0.4523, 0.8332], ["N", "2i", 0.5094, 0.2297, 0.0864], ["S", "2i", 0.1895, 0.8203, 0.1716]], "relaxed_in": "r²SCAN+rVV10", "starting_structure": "a measured one from the Crystallography Open Database"}, "ground_state": {"method": "r²SCAN+rVV10", "program": "our DFT code", "energy_above_hull_meV_per_atom": 132, "magnetic_order": "none"}, "run_times": {"this_property": ["Our DFT code, r²SCAN+rVV10 single point with Bader charges (54 atoms, 96 k-points): 38 s on 16 vCPUs (AMD EPYC)."]}}